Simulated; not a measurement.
{"formula": "Ag2GeO3", "space_group": "P2_12_12_1", "property": "point defect", "of": {"defect": "Ge vacancy"}, "method": {"name": "HSE06 supercell at one k-point, with the atoms held where r²SCAN left them after a search in PBEsol, and corrected for its size", "program": "VASP 6.6.1, with our DFT code for the band gap and the permittivities, and pydefect 0.10.1 for the correction", "known_error": "This sort of defect wasn't checked systematically, but donors' levels deeper than 0.1 eV were 0.3 eV from measured ones on average, and anion vacancies' 0.5 eV."}, "notes": ["Charges from +4 to −4 were calculated, in a supercell of 96 atoms whose images lie 11.6 Å apart. There, at one mean-value k-point, away from Γ, VASP relaxed 81 defect structures with PBEsol, and then, with r²SCAN, the best at each charge that the defect held. A relaxation stops, often at its first step in the second functional, once it is predicted to gain under 4 meV more in the first or 8 meV in the second, and that gain is counted. One that runs out of steps may have up to 50 meV left. The size correction (after Kumagai and Oba) uses a static permittivity of 9.2 to 9.7 by axis, from our DFT code's perturbation theory with r²SCAN. That functional gives this crystal a direct gap of only 0.51 eV, so the permittivity is a rough one, from a coarse k-mesh that avoids the points of high symmetry.", "At a charge of −2 or above, the vacancy's holes can bond the anions around it in many ways. So further starting structures brought those anions together, or moved one towards the empty site. The most promising new structures, if any, were also relaxed in r²SCAN, and count where it finds them clearly lower. A still lower one isn't ruled out.", "Only the nearest neighbours are listed, so longer bonds may be left out.", "The remaining notes are on the crystal's structure and ground state.", "r²SCAN puts Cu's and Ag's filled d levels too high, so such a compound's gap is typically 0.8 to 1.5 eV too narrow, and can close."], "caution": "Some of these results are doubtful; see the notes after them.", "structure": {"cell": {"a": 4.655, "b": 6.985, "c": 10.569}, "sites": [["Ag", "4a", 0.0174, 0.1039, 0.2729], ["Ag", "4a", 0.0905, 0.1292, 0.6245], ["Ge", "4a", 0.019, 0.6319, 0.5646], ["O", "4a", 0.1516, 0.9154, 0.959], ["O", "4a", 0.1945, 0.6436, 0.7107], ["O", "4a", 0.2279, 0.3282, 0.9404]], "relaxed_in": "r²SCAN", "starting_structure": "a calculated one from the Materials Project"}, "values": {"host_band_gap_eV": 1.31, "stable_charges": null, "transition_levels": [{"charges": "+1/-1", "above_valence_band_eV": null, "below_conduction_band_eV": null}]}, "ground_state": {"method": "r²SCAN", "program": "our DFT code", "energy_above_hull_meV_per_atom": 15, "magnetic_order": "none"}, "notes_on_the_results": {"notes": ["VASP then ran HSE06 on five of the defect's structures and on the perfect cell, with the atoms held. Those are the states that were stable in r²SCAN or might become so, and the hybrid hasn't tested any other charge. The valence-band top is the perfect cell's highest level, moved by r²SCAN's step from its k-point to the true top, and the gap of 1.3 eV is HSE06's by our DFT code.", "The study in r²SCAN has these doubts. The charge 0 may be stable, since it gives way only to a state with a further hole in a wide orbital, which so small a cell favours. So its energy and levels aren't settled. That charge may be the lowest in mid-gap, so the energy there isn't settled. A separate search, for the crystal's neutral vacancies, which our DFT code relaxed from a learned potential's guesses, found this defect lower, with a formation energy at the valence-band top of 2.91 eV at a charge of 0. So which charges are stable isn't settled, nor is any level or energy that this undercuts. The hybrid ran only on its structures, so a level beside a charge of +1, 0 and −1 isn't settled here either.", "As the Fermi level rises through the gap, the defect's charge seems to go from +1 to −1. (+1/−1) isn't settled, and came out 0.67 eV above the valence-band top and 0.64 eV below the conduction-band bottom. It takes more than one electron at once (negative U), and there the charge 0 lies 0.49 eV higher.", "Counting from the valence-band top, the study from r²SCAN's energies, in the same gap, has (+1/−1) at 0.56 eV. Not all of that study's levels are settled.", "At a charge of −1, with one unpaired electron and 75% of the atoms' spin on two O, one O atom nearby moves 1.1 Å towards the site, and then has 1 O at 1.42 Å, while 2 other O atoms move 0.6 Å. At a charge of +1, with one unpaired electron and 55% of the atoms' spin on two O, one O atom nearby moves 1.3 Å towards the site, and then has 1 O at 1.29 Å.", "At a charge of +1, HSE06 leaves a force of 2.3 eV/Å, net of any in the perfect cell, on an atom, so that state might gain up to some tenths of an eV by relaxing. At a charge of +1 a carrier has a wide orbital, which in so small a cell gains up to 0.10 eV too much by exchange with itself, so it may be bound that much less."]}, "run_times": {"this_property": ["Our DFT code, r²SCAN single point (24 atoms, 36 k-points): 24 s on 4 vCPUs (AMD EPYC).", "Our DFT code, HSE06 single point with band energies (24 atoms, 64 k-points, bands at 1 k-point): 2.7 min on 32 vCPUs (AMD EPYC).", "Our DFT code, r²SCAN single point with band energies (24 atoms, 64 k-points, bands at 4 k-points): 1.7 min on 4 vCPUs (Intel Xeon).", "Our DFT code, r²SCAN DFPT permittivity and Born charges with their ground state (24 atoms, 30 k-points): 5.7 min on 16 vCPUs (AMD EPYC).", "Our DFT code, r²SCAN DFPT Γ-point phonons with their ground state (24 atoms, 30 k-points): 79 min on 16 vCPUs (AMD EPYC).", "pydefect, finite-size charge corrections, 82 runs: 2 to 3 s each on 4 vCPUs, summing to 3.4 min.", "Its runs, timed or not, include those on the perfect crystal, and the semilocal search for the defect's structures."]}}